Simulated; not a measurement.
{"subject": "a clean grain boundary", "material": "Ir (fcc)", "boundary": "Σ53 (6-41)[11-2] symmetric tilt boundary", "method": "Plane-wave PAW DFT in our DFT code, at 0 K, without vibrations or spin–orbit coupling. The cell is a periodic bicrystal of 90 atoms, with two equivalent boundaries about 12 Å apart. r²SCAN relaxed its atoms (to 0.01 eV/Å, from a shaken start in place of the program's test for saddles) and its third vector, with the other two held at r²SCAN's bulk lattice. The boundary's energy is the bicrystal's excess over the perfect crystal, on the same k-points in the plane. The work of separation is the energy to part one boundary into two faces in the same repeat, so it has no plastic work and no larger reconstruction. The faces are as the cut leaves them, and may keep part of the boundary. r²SCAN relaxed the faces on a coarser mesh, and their energy is on the bicrystal's. The values in PBEsol and RPBE are single points on r²SCAN's structures, scaled evenly to each method's own bulk volume. The bicrystal's mesh has 64 k-points, a Gaussian smearing of 0.15 eV is extrapolated to none, and the smooth cutoff's middle is 570 eV in r²SCAN, 450 eV in PBEsol and 450 eV in RPBE. The search for lower electronic states was on for these energies.", "search": "Potentials only proposed the structures. 2,433 trials, many with annealing, varied the grains' slide and the boundary's number of atoms, in repeats of up to 2 coincidence cells. Most ran on the learned potential NEP89, and the learned potential PET-MAD ranked the best. The first two searches, which were independent, did not end on the same energy. r²SCAN relaxed 5 candidates, and this is the lowest that ended soundly, or the simplest within 0.003 J/m² plus 0.7% of it. The cut is the weakest that the potential found among 80 flat and wavy ones.", "lab_check": "This sort missed its lab check, of clean boundaries in metals. The median of three of our higher-energy boundaries stood for a polycrystal. The energies were measured hot, and ours are at 0 K. Works of separation are unchecked.", "our_tests": "These are of samples from all our crystals. Of 62 boundaries searched again, about three times as long and from other seeds, 4 fell by 3 to 5% in energy and no other by over 1%. In 30, grains 1.7 times as thick changed the energy by 1.3% on average (at most 6.5%), and the excess volume by 0.03 Å (10% of its mean). Relaxing 13 again, with no symmetry and the program's own tolerances and test for saddles, left 12 within 0.5%, while one grain of the other transformed. On six, VASP's r²SCAN was within 3% of our DFT code's in the work of separation, and in the energy within 4%, or 0.003 J/m² for a twin of 0.02.", "geometry": {"relation": "The upper grain is the lower one turned by 180° about the boundary's normal.", "disorientation_deg": 27.5, "lower_grain's_directions": {"x": "[11-2]", "y": "[7 13 10]"}, "r²SCAN_lattice_constants_A": [3.845, 3.845, 3.845], "in_series": ["symmetric tilt about [11-2], at 27.5° (the tilt angle, which is 0° on (1-10))"]}, "boundary_energy_J_m2": {"r²SCAN": 1.834, "PBEsol": 1.974, "RPBE": 1.661}, "work_of_separation_J_m2": {"r²SCAN": 4.64, "PBEsol": 4.95, "RPBE": 3.78}, "agreement": "The methods agree on the sign of the boundary's energy, and span 17% of r²SCAN's value. The methods agree on the sign of the work of separation, and span 25% of r²SCAN's value.", "r²SCAN_form": {"about": "A bond joins atoms within 3.28 Å. An atom is disturbed if its nearest shells, of twelve or more atoms, lie, as a root mean square, over a tenth of the shortest bond from their places in either grain. A hole's radius is the distance from its middle to the nearest nucleus. Counts are for one boundary.", "excess_volume_A3_per_A2": 0.37, "repeat_in_coincidence_cells": 1, "repeat's_area_A2": 53.8, "the_boundary's_plane_is": "a glide plane", "disturbed_atoms_per_nm2": 33.4, "net_bonds_missing_per_nm2": 22.3, "bonds_cut_in_separation_per_nm2": 37.2, "shortest_distances_A": {"bicrystal": {"Ir–Ir": 2.49}, "bulk": {"Ir–Ir": 2.72}}, "roomiest_hole's_radius_A": {"bicrystal": 2.17, "bulk": 1.92}}, "r²SCAN_sites": {"about": "The 12 most disturbed of the boundary's unlike sites, and then the bulk's.", "columns": ["element", "height_over_the_boundary_A", "in_each_repeat", "bonds", "shortest_bond_A", "mean_bond_A", "voronoi_volume_A3", "bader_charge_e"], "rows": [["Ir", 0.63, 2, 10, 2.58, 2.68, 15.1, -0.04], ["Ir", 0.61, 2, 10, 2.49, 2.65, 14.3, -0.03], ["Ir", 1.29, 2, 9, 2.67, 2.72, 17.3, 0.03], ["Ir", 0.61, 2, 12, 2.65, 2.79, 15.4, -0.01], ["Ir", 1.03, 2, 11, 2.66, 2.82, 16.5, 0.0], ["Ir", 1.92, 2, 11, 2.58, 2.7, 14.7, -0.02], ["Ir", 1.85, 2, 11, 2.49, 2.7, 14.3, -0.03], ["Ir", 2.6, 2, 11, 2.65, 2.72, 15.1, 0.04], ["Ir", 2.42, 2, 11, 2.61, 2.72, 14.9, 0.04], ["Ir", 2.12, 2, 12, 2.57, 2.74, 14.5, -0.01], ["Ir", 3.08, 2, 12, 2.58, 2.71, 14.0, -0.01], ["Ir", 3.48, 2, 12, 2.63, 2.74, 14.5, 0.01], ["Ir", "bulk", null, 12, 2.72, 2.72, 14.2, 0.0]]}, "r²SCAN_other_forms": [{"repeat_in_coincidence_cells": 1, "boundary_energy_J_m2": 1.847, "excess_volume_A3_per_A2": 0.37}, {"repeat_in_coincidence_cells": 2, "boundary_energy_J_m2": 1.871, "excess_volume_A3_per_A2": 0.37}], "r²SCAN_structure": {"about": "The relaxed bicrystal, in Cartesian Å. One boundary lies at z = 12.25, and the other at about 0.", "cell": [[4.709, 0.0, 0.0], [-1.57, 11.428, 0.0], [0.0, 0.0, 24.504]], "atoms": ["Ir 0.44 10.59 0.61", "Ir 3.46 1.46 0.61", "Ir -0.38 5.98 0.63", "Ir 1.23 8.08 1.03", "Ir 0.39 3.48 1.29", "Ir 2.75 10.19 1.85", "Ir 1.97 5.59 1.92", "Ir 1.13 1.05 2.12", "Ir 3.55 7.78 2.42", "Ir 2.74 3.15 2.60", "Ir 0.41 9.87 3.08", "Ir -0.39 5.26 3.19", "Ir 3.51 0.66 3.48", "Ir 1.20 7.42 3.73", "Ir 0.39 2.82 3.94", "Ir 2.76 9.56 4.40", "Ir 1.96 4.95 4.55", "Ir 1.17 0.33 4.78", "Ir 3.55 7.10 5.07", "Ir 2.74 2.49 5.26", "Ir 0.40 9.25 5.68", "Ir -0.41 4.64 5.87", "Ir 3.53 0.00 6.13", "Ir 1.19 6.79 6.38", "Ir 0.39 2.18 6.57", "Ir 2.75 8.94 6.99", "Ir 1.94 4.33 7.19", "Ir -0.38 11.09 7.48", "Ir 3.54 6.48 7.70", "Ir 2.74 1.87 7.86", "Ir 0.40 8.61 8.31", "Ir -0.41 4.01 8.52", "Ir 1.98 10.77 8.77", "Ir 1.18 6.17 9.06", "Ir 0.38 1.56 9.17", "Ir 2.75 8.28 9.65", "Ir 1.94 3.65 9.83", "Ir -0.34 10.38 10.13", "Ir 3.53 5.84 10.33", "Ir 2.74 1.24 10.41", "Ir 0.40 7.95 10.96", "Ir -0.44 3.35 11.22", "Ir 1.16 5.44 11.62", "Ir 2.04 9.96 11.64", "Ir 0.34 0.84 11.64", "Ir 2.70 0.84 12.86", "Ir -0.32 9.96 12.87", "Ir 3.52 5.44 12.88", "Ir 1.91 3.35 13.29", "Ir 2.75 7.95 13.54", "Ir 0.39 1.24 14.10", "Ir 1.17 5.84 14.17", "Ir 2.01 10.38 14.37", "Ir -0.42 3.65 14.67", "Ir 0.40 8.28 14.85", "Ir 2.73 1.56 15.33", "Ir 3.53 6.17 15.44", "Ir -0.37 10.77 15.73", "Ir 1.94 4.01 15.98", "Ir 2.75 8.61 16.19", "Ir 0.38 1.87 16.65", "Ir 1.18 6.48 16.80", "Ir 1.97 11.09 17.03", "Ir -0.41 4.33 17.32", "Ir 0.40 8.94 17.51", "Ir 2.74 2.18 17.93", "Ir 3.55 6.79 18.12", "Ir 1.18 0.00 18.38", "Ir 1.95 4.64 18.64", "Ir 2.75 9.25 18.83", "Ir 0.39 2.49 19.24", "Ir 1.20 7.10 19.44", "Ir 3.52 0.33 19.73", "Ir -0.40 4.95 19.95", "Ir 0.40 9.56 20.11", "Ir 2.74 2.82 20.56", "Ir 3.55 7.42 20.77", "Ir 1.16 0.66 21.02", "Ir 1.96 5.26 21.31", "Ir 2.76 9.87 21.42", "Ir 0.39 3.15 21.91", "Ir 1.20 7.78 22.08", "Ir 3.48 1.05 22.39", "Ir -0.39 5.59 22.58", "Ir 0.40 10.19 22.66", "Ir 2.74 3.48 23.22", "Ir 3.58 8.08 23.47", "Ir 1.98 5.98 23.87", "Ir 1.10 1.46 23.89", "Ir 2.80 10.59 23.89"]}, "run_times": ["search for the boundary's low forms, on the learned potential NEP89 (in LAMMPS) and the learned potential PET-MAD, 4 runs: 367 to 884 s each on 16 vCPUs (AMD EPYC, Intel Xeon).", "r²SCAN relaxation of the bulk, in our DFT code (1 atoms): 14 s on 16 vCPUs (AMD EPYC).", "r²SCAN relaxation of one form of the boundary, with single points of it and of the perfect crystal, in our DFT code, 4 runs (86 to 90 atoms): 467 to 646 s each on 16 vCPUs (AMD EPYC).", "r²SCAN relaxation of one form of the boundary, with single points of it and of the perfect crystal, in our DFT code (174 atoms): 1,226 s on 32 vCPUs (AMD EPYC).", "r²SCAN single points of the bicrystal and the perfect crystal, in our DFT code, in which at least one calculation stopped for want of memory: 1,461 s on 16 vCPUs (AMD EPYC).", "r²SCAN single points of the bicrystal and the perfect crystal, in our DFT code, 2 runs (90 to 174 atoms): 1,661 to 7,240 s each on 32 vCPUs (AMD EPYC, Intel Xeon).", "search for the weakest cut, on the learned potential PET-MAD (90 atoms): 75 s on 16 vCPUs (AMD EPYC).", "r²SCAN relaxation and single point of the cleaved cell, in our DFT code (90 atoms): 2,239 s on 32 vCPUs (AMD EPYC).", "PBEsol relaxation of the bulk, in our DFT code (1 atoms): 16 s on 16 vCPUs (AMD EPYC).", "PBEsol single points of the bicrystal and the perfect crystal, in our DFT code (90 atoms): 1,111 s on 16 vCPUs (AMD EPYC).", "PBEsol single point of the cleaved cell, in our DFT code (90 atoms): 798 s on 32 vCPUs (AMD EPYC).", "RPBE relaxation of the bulk, in our DFT code (1 atoms): 12 s on 16 vCPUs (AMD EPYC).", "RPBE single points of the bicrystal and the perfect crystal, in our DFT code (90 atoms): 889 s on 16 vCPUs (AMD EPYC).", "RPBE single point of the cleaved cell, in our DFT code (90 atoms): 726 s on 32 vCPUs (AMD EPYC).", "r²SCAN single points of the bicrystal and the perfect crystal, in our DFT code (86 atoms): 2,899 s on 16 vCPUs (AMD EPYC).", "r²SCAN single points of the bicrystal and the perfect crystal, in our DFT code, in which at least one calculation stopped for want of memory: 3,372 s on 32 vCPUs (AMD EPYC)."]}